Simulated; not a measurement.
{"formula": "EuCu(CO3)2", "space_group": "C2/c", "property": "electric field gradients and quadrupole couplings", "method": {"name": "r²SCAN+U (U = 3 eV on Cu)", "program": "dft", "known_error": "In our tests on 74 crystals, none a known magnet or with a U, 83 quadrupole couplings lay typically 10% from the measured ones, but small ones can be far off, and in four salts with nearly degenerate d orbitals Fe's Mössbauer splittings were mostly 1.6 to 3 times too large."}, "notes": ["The gradients are for atoms at rest. Vzz is the tensor's principal value of largest size. A coupling is the size of eQVzz/h, for the isotope's tabulated quadrupole moment Q (Stone, IAEA, INDC(NDS)-0833, 2021). A site's number counts its element's sites in the structure's order.", "Spin–orbit coupling is left out, which can move the gradients at and beside Eu. In our tests it moved some heavy elements' by next to nothing, and Bi's in Bi₂Se₃ by over half.", "The gradients are those of the magnetic state, whose order, uneven filling of the orbitals or slight distortion can give a site a gradient or an asymmetry that the structure's symmetry forbids. Where it makes a site's atoms differ, the largest is given. An NQR line leaves out the hyperfine field of that order, which would split it.", "The remaining notes are on the crystal's structure and ground state.", "r²SCAN can make the volume of a compound of divalent Eu 5% too small. It also binds trivalent Eu too weakly, by about 0.6 eV for each Eu atom beyond its usual error, in our test against measurement.", "r²SCAN+U can choose the wrong magnetic order, or give one to a crystal that really has none."], "caution": "Some of these results are doubtful; see the notes after them.", "values": {"sites": {"Eu": {"Vzz_1e21_V_per_m2": null}, "Cu": {"Vzz_1e21_V_per_m2": -1.26, "asymmetry": 0.83, "Vzz_axis": "at 32° to its shortest bond (to O)", "isotope": "63Cu", "quadrupole_coupling_size_MHz": 6.71, "highest_NQR_line_MHz": 3.72}, "C": {"Vzz_1e21_V_per_m2": 2.91, "asymmetry": 0.21}, "O1": {"Vzz_1e21_V_per_m2": 11.3, "asymmetry": 0.88, "isotope": "17O", "quadrupole_coupling_size_MHz": 7.02, "highest_NQR_line_MHz": 1.89}, "O2": {"Vzz_1e21_V_per_m2": 12.0, "asymmetry": 0.83, "isotope": "17O", "quadrupole_coupling_size_MHz": 7.43, "highest_NQR_line_MHz": 2.02}, "O3": {"Vzz_1e21_V_per_m2": 11.2, "asymmetry": 0.86, "isotope": "17O", "quadrupole_coupling_size_MHz": 6.92, "highest_NQR_line_MHz": 1.87}}}, "structure": {"cell": {"a": 10.072, "b": 7.689, "c": 6.977, "beta": 123.62}, "sites": [["Eu", "4e", 0, 0.1897, 0.25], ["Cu", "4e", 0, 0.7025, 0.25], ["C", "8f", 0.2378, 0.4419, 0.1344], ["O", "8f", 0.1189, 0.0781, 0.6894], ["O", "8f", 0.1358, 0.3166, 0.0737], ["O", "8f", 0.2005, 0.4188, 0.5174]], "relaxed_in": "r²SCAN+U (U = 3 eV on Cu)", "starting_structure": "a guess, made by putting other elements into another crystal's structure, and relaxing or resizing it with learned potentials"}, "ground_state": {"method": "r²SCAN+U", "program": "dft", "energy_above_hull_meV_per_atom": 0, "magnetic_order": "ferrimagnetic"}, "notes_on_the_results": {"notes": ["In 10²¹ V/m², Vzz comes out as +8.43 (asymmetry 0.59) at Eu. That isn't given as a value, since the f shell isn't half full, and this calculation can't be relied on for which of its orbitals are filled.", "By Löwdin's projections, Cu's d orbitals hold 9.61 electrons, and dxy + dx²−y² − (dxz + dyz)/2 − dz² is +0.21, with z along the axis of Vzz. These counts move charge from anions to cations, so they compare only between sites with like neighbours, and to about 0.03 electron. A positive imbalance makes Vzz more positive, but uneven p orbitals, which aren't counted, often outweigh it.", "At C, O1, O2 and O3, a coarser mesh of k-points may change the gradient by up to a quarter, or by 0.04 × 10²¹ V/m² where it is small.", "Where the asymmetry is near 1, Vzz's sign and axis say little.", "The remaining notes are on the crystal's structure and ground state.", "The lowest calculated mixture of competing phases rests on the fitted energy of Cu, with which that metal's compounds are usually off by 0.1 eV for each of its atoms, and seldom by over 0.3. Alloys and other metal-rich compounds of Cu are left out in r²SCAN+U, and one of them might lower the mixture.", "Its Eu has a moment of about 6 μB, which marks it as trivalent, or nearly so. The real trivalent ion has no moment in its ground state, since its orbital moment, which is left out here, cancels its spin. r²SCAN+U also puts its one empty majority-spin 4f level at or just above the Fermi level, which closes any real gap or makes it far too narrow.", "The electrons with a U may settle in several states, and this is the lowest that a search found in this cell.", "r²SCAN puts europium's filled 4f states too high, which often closes a gap, and then makes its magnetic order unreliable. In that functional the crystal's electrons nearly fill whole bands, so the real one may well be a semiconductor."]}, "run_times": {"this_property": ["r²SCAN+U single point with electric field gradients, 2 runs (20 atoms, spin-polarised): 1.9 min (392 k-points) and 4.1 min (900 k-points) on 16 vCPUs (Intel Xeon).", "r²SCAN+U single point (20 atoms, 448 k-points, spin-polarised): 3.9 min on 16 vCPUs (Intel Xeon).", "Together these used 2.7 vCPU-hours."]}}